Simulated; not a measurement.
{"material": "amorphous Hf₅₆La₄₄ oxynitride with 24% N", "nominal_atomic_percent": {"Hf": 21.63, "La": 16.99, "N": 14.73, "O": 46.65}, "how_its_cells_were_made": "The learned potential PET-MAD-S 1.6 cooled 6 melts of about 101 atoms (starting temperature 4400 to 4500 K) at 97 to 99 K/ps, with its pressure corrected to DFT's, to 45% of their starting temperature, and then to 300 K in a few ps. VASP, in r²SCAN+rVV10 without spin, then relaxed each glass's atoms and volume at 0 K. Springs kept the hot anions from pairing. So fast a quench leaves more disorder than a real glass has, and the composition may really crystallise or unmix.", "cell": "Number 3 of 6. One cell's values scatter about the glass's.", "atoms_in_the_cell": {"Hf": 22, "La": 17, "N": 15, "O": 47}, "structure": {"method": "A learned potential's quench, last relaxed in r²SCAN+rVV10 by our DFT code.", "cubic_cell_side_angstrom": 11.473, "positions_angstrom": {"Hf": [[10.39, 5.12, 3.2], [7.59, 7.82, 6.46], [8.79, 1.44, 1.08], [4.65, 8.26, 4.6], [10.82, 1.43, 7.13], [6.92, 5.16, 3.93], [11.19, 8.0, 3.91], [8.8, 1.84, 4.68], [2.49, 0.39, 8.96], [4.33, 6.04, 7.3], [3.29, 5.2, 10.62], [6.39, 3.16, 6.43], [10.52, 6.96, 9.37], [2.94, 10.04, 1.58], [10.97, 0.86, 10.24], [2.32, 10.37, 6.12], [1.18, 3.73, 8.39], [8.76, 10.28, 3.71], [4.72, 2.69, 9.26], [5.25, 0.11, 11.41], [0.99, 6.9, 1.36], [6.39, 3.78, 0.64]], "La": [[8.04, 1.95, 9.0], [5.41, 1.66, 3.25], [7.09, 5.76, 9.41], [2.46, 2.1, 0.71], [1.25, 6.73, 6.41], [2.9, 2.78, 5.65], [9.62, 4.68, 6.52], [0.3, 0.92, 3.56], [8.29, 7.27, 0.96], [1.82, 8.66, 10.01], [3.7, 5.15, 2.61], [10.86, 9.97, 1.03], [5.18, 8.78, 9.3], [10.85, 4.17, 11.21], [10.43, 9.68, 6.92], [8.39, 9.86, 9.69], [6.06, 11.11, 6.43]], "N": [[3.92, 1.15, 10.38], [1.45, 8.83, 0.82], [10.99, 2.51, 9.04], [6.04, 7.17, 7.65], [10.83, 6.13, 4.88], [1.79, 3.9, 10.34], [9.21, 0.15, 11.08], [3.46, 7.33, 5.98], [5.95, 1.78, 7.94], [9.35, 0.72, 2.87], [1.2, 11.26, 10.37], [4.24, 3.8, 0.31], [8.93, 2.16, 6.72], [10.53, 7.29, 2.11], [7.29, 3.2, 4.59]], "O": [[7.83, 6.02, 5.5], [5.0, 1.74, 5.47], [2.83, 2.26, 8.11], [10.18, 3.3, 4.11], [3.79, 9.02, 2.99], [3.08, 2.93, 3.24], [4.15, 0.36, 1.67], [10.01, 11.47, 8.48], [5.79, 3.95, 2.6], [0.34, 8.18, 8.24], [8.43, 5.46, 2.7], [0.89, 9.09, 5.54], [5.01, 4.53, 6.04], [1.48, 11.43, 1.91], [4.21, 10.12, 5.52], [6.61, 5.66, 0.31], [0.54, 2.9, 6.47], [1.51, 7.12, 3.34], [2.12, 0.51, 5.02], [5.39, 6.49, 3.68], [2.93, 6.29, 0.8], [7.6, 4.19, 7.77], [6.53, 8.85, 5.05], [3.29, 10.22, 8.15], [9.35, 8.75, 5.06], [9.1, 7.28, 7.89], [7.4, 0.18, 4.59], [1.06, 11.45, 7.4], [4.12, 9.82, 11.35], [10.08, 8.55, 10.64], [8.55, 3.35, 0.53], [6.48, 3.19, 10.18], [9.26, 5.8, 10.45], [11.32, 5.33, 8.22], [0.57, 6.56, 10.75], [3.49, 7.03, 9.26], [8.31, 9.44, 2.02], [10.83, 9.99, 3.33], [6.32, 10.91, 9.85], [7.8, 9.72, 7.37], [7.05, 8.06, 10.42], [0.38, 4.78, 1.82], [2.45, 4.86, 7.16], [6.66, 1.38, 1.02], [4.62, 4.73, 9.0], [11.07, 1.92, 0.56], [10.37, 0.27, 5.45]]}}, "density": {"method": "The volume that VASP's r²SCAN+rVV10 gave after the learned potential's quench.", "known_error": "It was 4% from the measured density (root mean square) in 45 oxide glasses and dense films.", "g_per_cm3": 7.97}, "thermal_conductivity": {"method": "Calculated by the harmonic theory of Allen and Feldman, in r²SCAN+rVV10 without spin, by our plane-wave PAW DFT code. That relaxed the cell's atoms again at its volume, to 0.003 eV/Å, and found its force constants by perturbation theory, at 500 eV and Γ. They were interpolated to 4×4×4 wavevectors, with the long-ranged forces of the Born charges. A mode's diffusivity sums its couplings to the others by the heat flux, and we gave that sum's delta function a Gaussian's standard deviation of 0.92 meV, which is four spacings of the lower half of the modes. The modes have Bose–Einstein statistics, and the structure is frozen at every temperature. Anharmonicity, the long free paths of sound waves, any electrons' heat and a film's interfaces are left out.", "known_error": "It usually reads low, and it failed its check on films. For about 55 bulk oxide glasses at room temperature, it gave a median 0.8 of the measured value, and 0.65 to 1.1 for eight in ten. About a quarter of those were measured as diffusivities, which we multiplied by our own heat capacities. For 19 oxide and nitride films the median was 0.8 too, but that range was 0.5 to 1.6, and it predicted the changes between one laboratory's films no better than assuming none. In–Zn and In–Ga–Zn oxides read 0.45 to 0.75, and no oxide of Hf or Zr could be checked. Other temperatures are nearly unchecked, and the cold values can be much lower still, as Si₃N₄'s was at 100 K.", "at_300_k_w_per_m_k": 0.73, "along_x_y_and_z_at_300_k_w_per_m_k": [0.74, 0.711, 0.738], "by_temperature_w_per_m_k": {"100 K": 0.403, "150 K": 0.531, "200 K": 0.621, "250 K": 0.685, "300 K": 0.73, "400 K": 0.784, "500 K": 0.814, "600 K": 0.831}}, "dielectric_response": {"method": "Perturbation theory in r²SCAN+rVV10 by our DFT code, on a shifted 2×2×2 mesh, with the ions' part from the harmonic modes at Γ. One soft mode can dominate that part in a cell.", "known_error": "These weren't themselves checked against measurements. In 356 oxide cells both constants were a median 2% above those of a method in VASP, whose static constant erred by about 25% against measured oxides. That one was 1.6 to 1.8 times too high for five of nine films with much La or Zr, and only 0.4 to 0.6 of the four highest measured constants, those of Nb₂O₅, SrTa₂O₆, LaLuO₃ and a bismuth borate.", "electronic_dielectric_constant": 4.88, "static_dielectric_constant": 23.7, "mean_born_charges_e": {"Hf": 4.62, "La": 4.18, "N": -3.2, "O": -2.65}}, "run_times": ["r²SCAN+rVV10 relaxation, perturbation theory with a field and Allen–Feldman sums in our DFT code (101 atoms): 982 s on 16 vCPUs (AMD EPYC)."]}